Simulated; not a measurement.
{"formula": "ScMgPd2Ga2", "space_group": "P-3m1", "property": "Bader charges", "method": {"name": "r²SCAN, with Bader's analysis of the density", "program": "our DFT code", "known_error": "In our tests on over 100 crystals, our DFT code's and VASP's mean charges of an element differed by 0.01 e in the median, and by about 0.3 e at most, in perchlorates, where our DFT code's match a calculation with all the electrons."}, "notes": ["A Bader charge is not an oxidation state: in a salt it's usually smaller, and in an alloy it also counts how the atoms share the space.", "Our own script averages the atoms' charges, and gives any maximum of the density on a bond between two like atoms of a non-metal or metalloid to those atoms.", "Electrons between the atoms, as in an electride, count as an atom's unless the density has a maximum there."], "structure": {"cell": {"a": 4.376, "c": 6.055}, "sites": [["Sc", "1a", 0, 0, 0], ["Mg", "1b", 0, 0, 0.5], ["Pd", "2d", "1/3", "2/3", 0.2623], ["Ga", "2d", "1/3", "2/3", 0.7453]], "relaxed_in": "r²SCAN", "starting_structure": "a calculated one from the Alexandria database"}, "values": {"mean_charges_e": {"Sc": 1.58, "Mg": 1.6, "Pd": -1.36, "Ga": -0.22}, "mean_basin_volumes_Å3": {"Sc": 11.3, "Mg": 5.8, "Pd": 23.8, "Ga": 17.9}}, "ground_state": {"method": "r²SCAN", "program": "our DFT code", "energy_above_hull_meV_per_atom": 48, "magnetic_order": "none"}, "run_times": {"this_property": ["Our DFT code, r²SCAN single point with Bader charges (6 atoms, 972 k-points): 17 s on 4 vCPUs (AMD EPYC)."]}}